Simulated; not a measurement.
{"formula": "FeTiO3", "space_group": "R-3", "property": "the elastic constants, and the bulk, shear and Young's moduli", "method": {"name": "small strains, starting from the crystal as relaxed in vdW-DF3-opt2", "program": "VASP 6.6.1", "run_in": "vdW-DF3-opt2", "as_run": ["VASP strained the relaxed crystal, in vdW-DF3-opt2."], "in_general": "The cell is strained slightly along each independent direction, its atoms are relaxed, and the elastic constants are read from the stresses, in the ground state's own method and magnetic order. The moduli are Hill's means for a dense polycrystal at 0 K. They say how a perfect crystal gives at first, and nothing of when it yields or breaks. Our DFT code, VASP or ABINIT gives the forces and stresses, and our own scripts fit the constants to them. Outside our DFT code they also relax the atoms, and they correct VASP's stress for its cutoff.", "caveats": ["The ground state's runs didn't search the filling of the open d or f shell, so a state of lower energy, perhaps with a gap, may have been missed."]}, "notes": ["VASP strained the relaxed crystal, in vdW-DF3-opt2."], "structure": {"cell": {"a": 5.048, "c": 13.935}, "sites": [["Fe", "6c", 0, 0, 0.1484], ["Ti", "6c", 0, 0, 0.3519], ["O", "18f", 0.0167, 0.3642, 0.9201]], "relaxed_in": "vdW-DF3-opt2", "starting_structure": "a measured one from the Crystallography Open Database"}, "values": {"bulk_modulus_in_GPa": null, "shear_modulus_in_GPa": null, "Young's_modulus_in_GPa": null}, "notes_on_the_results": {"notes": ["Stiffness: no result. A strained cell's calculation didn't finish."]}, "run_times": {"this_calculation": ["The learned potential PET-OMat, finite-difference Hessian to precondition DFT's relaxation, 3 runs (10 atoms): 8 to 9 s each on 4 vCPUs (AMD EPYC), summing to 25 s.", "VASP, vdW-DF3-opt2 relaxation in a fixed cell for the elastic constants, 2 runs (10 atoms, 12×12×12 k-mesh, spin-polarised): 3.8 h (5 steps) and 4.7 h (6 steps) on 16 vCPUs (Intel Xeon).", "VASP, vdW-DF3-opt2 relaxation in a fixed cell for the elastic constants, unfinished (10 atoms, 12×12×12 k-mesh, spin-polarised): 6.0 h on 16 vCPUs (AMD EPYC).", "Together these used 233 vCPU-hours."]}}